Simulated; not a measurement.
{"formula": "ScNi5", "space_group": "P6/mmm", "property": "Raman spectrum", "method": {"name": "harmonic modes at Γ, from force constants by displacements in r²SCAN", "program": "The DFT code, with our own scripts for the modes and their symmetries", "known_error": "In our tests on 8 metals, half of 23 measured Raman lines were met within 2.1%, but three were 13 to 15% off."}, "notes": ["The lines' areas aren't calculated.", "Scattering by magnons is left out.", "The k-points can move a metal's low modes far: in our tests a denser mesh raised one by half in one metal, and made a large imaginary one real in another.", "The remaining notes are on the crystal's structure and ground state.", "r²SCAN can give a metal moments that are too large, or that the real one lacks, and can choose the wrong order."], "caution": "Some of these results are doubtful; see the notes after them.", "structure": {"cell": {"a": 4.701, "c": 3.916}, "sites": [["Sc", "1a", 0, 0, 0], ["Ni", "2c", "1/3", "2/3", 0], ["Ni", "3g", 0.5, 0, 0.5]], "relaxed_in": "r²SCAN", "starting_structure": "a measured one from the Crystallography Open Database"}, "values": {"lines_allowed_by_symmetry": 1, "strongest_line_cm-1": 179, "strongest_line_percent_of_area": null, "strongest_line_efficiency_1e-9_per_cm_per_sr": null, "total_efficiency_1e-9_per_cm_per_sr": null, "lines": [{"frequency_cm-1": 179, "symmetry": "E2g", "kinetic_energy_and_motion": "Ni 100%"}], "optical_modes_by_where_symmetry_allows_them": {"Raman": "E2g", "infrared": "2A2u + 3E1u", "neither Raman nor infrared": "B1g + B1u + B2u + E2u"}}, "ground_state": {"method": "r²SCAN", "program": "dft", "energy_above_hull_meV_per_atom": 14, "magnetic_order": "ferromagnetic"}, "notes_on_the_results": {"notes": ["In r²SCAN the crystal has no gap, so any laser would be in resonance.", "A separate calculation of its harmonic spectrum, by frozen waves, found no imaginary mode at its own wavevectors."]}, "run_times": {"this_property": ["r²SCAN finite-difference Γ-point phonons with their ground state (6 atoms, 1,573 k-points, spin-polarised): 2.8 min on 16 vCPUs (AMD EPYC)."]}}